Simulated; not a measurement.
{"formula": "Ba2Pt6SnB", "space_group": "R-3m", "property": "optical response and colour of a metal", "method": {"name": "r²SCAN", "program": "dft", "known_error": "In our tests on 21 metals, its reflectance near 633 nm missed the measured one by 4 percentage points in the median, but by 19 to 28 in copper, TiN and AuAl₂, and in an earlier test by 38 in VN."}, "notes": ["The spectrum is that of independent particles, without local fields or spin–orbit coupling. The free electrons' damping isn't calculated, but taken as 0.1 eV. The transitions between bands are smeared by 0.1 eV, and their lifetimes, which would smooth peaks and dips, are left out.", "A reflectance is a flat surface's at normal incidence, and the colour is that of its mirror reflection in daylight. They and ε are means over polarisations. The film is free-standing and has that mean ε, and the sunlight is AM1.5G. The sphere is far smaller than the wavelength, and a value for a range is a mean over photon energy.", "The lowest plasmon is taken as the first energy at which ε₁ rises through zero with an ε₂ under 2, or under 5 if that zero is sharp. The strongest peak of energy loss can lie far higher. Over 8 eV ε₁ often grazes zero, so the plasmon can be many eV wide, and another zero could have counted. Its energy hasn't been tested against measurement."], "values": {"unscreened_plasma_energy_of_free_electrons_eV": 3.18, "least_unscreened_plasma_energy_over_polarisations_eV": 2.09, "polarisation_of_plasmon_and_onset": "across c", "lowest_plasmon_eV": 12.14, "interband_onset_eV": null, "reflectance_percent": {"450 nm": 49, "550 nm": 55, "633 nm": 55, "650 nm": 55}, "permittivity_at_633_nm": {"ε1": -0.37, "ε2": 18}, "interband_ε2": {"0.5 eV": 51, "0.75 eV": 36, "1 eV": 34, "1.25 eV": 35, "1.5 eV": 28, "2 eV": 18, "3 eV": 9.7, "5 eV": 5.8}, "plasmonic_quality_−ε1/ε2_at_633_nm": 0.02, "colour_CIELAB": {"L*": 79, "a*": -1, "b*": 6, "C*": 6}, "sunlight_absorbed_by_an_opaque_piece_percent": 43, "daylight_through_a_10_nm_film_percent": 27, "width_of_hyperbolic_range_eV": 0.0, "absorption_of_a_small_sphere_in_water_um2_per_um3": {"400 to 700 nm": 20, "700 to 1350 nm": 4.6}, "mean_interband_ε2_from_800_to_2500_nm": 36}, "structure": {"cell": {"a": 6.046, "c": 19.283}, "sites": [["Ba", "6c", 0, 0, 0.2825], ["Pt", "18h", 0.1542, 0.8458, 0.112], ["Sn", "3a", 0, 0, 0], ["B", "3b", 0, 0, 0.5]], "relaxed_in": "r²SCAN", "starting_structure": "a calculated one from the Alexandria database"}, "ground_state": {"method": "r²SCAN", "program": "dft", "energy_above_hull_meV_per_atom": 34, "magnetic_order": "none"}, "notes_on_the_results": {"notes": ["The free electrons' plasma energy is 3.18 eV (3.6 across c and 2.1 along c). The plasmon is given for light polarised across c, where the crystal conducts best. That polarisation's ε₁ first rises through zero at 0.93 eV, but with an ε₂ of 39 that is too damped to count as a plasmon. The lowest zero that is sharp, or has little loss, is the plasmon at 12.14 eV.", "Up to 8 eV, the mean ε₂ of the transitions between bands has a local peak of 51 at 0.5 eV. For light polarised across c, the ε₂ of the transitions between bands is already over 1 at 0.3 eV, the lowest energy that is looked at, so no onset is given. A clear window, in which it stays under 1 just above the plasmon, is looked for only where the plasmon lies under 5 eV.", "At 633 nm, by axis, ε is −5.3 + 17i across c and 9.5 + 21i along c. Depending on the polarisation, it reflects 58% across c and 50% along c, a contrast of 8 points.", "The absorption of a small sphere of it in water has no strong, clear peak between 0.5 and 5 eV, but rises to 61 μm² per μm³ by 5 eV. The sphere's plasmon needs ε₁ near −3.5 and a small ε₂.", "From 1.19 eV to 2.48 eV, ε₁ is negative for one polarisation and positive for another, and that is the widest of several such stretches. But to count as hyperbolic it has to be larger in size than ε₂ in both, and no such range is 0.05 eV wide. Within that stretch it comes nearest at 1.76 eV, where ε is −7.9 + 17i across c and 8.5 + 19i along c."]}, "run_times": {"this_property": ["r²SCAN single point with independent-particle optics (10 atoms, 320 k-points, 172 bands, k·p interpolation between the k-points): 2.0 min on 4 vCPUs (AMD EPYC)."]}}